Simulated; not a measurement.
{"formula": "BiCrTiO6", "space_group": "P4_2nm", "property": "electric field gradients and quadrupole couplings", "method": {"name": "r²SCAN+U (U = 1 eV on Cr and 1.4 eV on Ti)", "program": "dft", "known_error": "In our tests on 74 crystals, none a known magnet or with a U, 83 quadrupole couplings lay typically 10% from the measured ones, but small ones can be far off, and in four salts with nearly degenerate d orbitals Fe's Mössbauer splittings were mostly 1.6 to 3 times too large."}, "notes": ["The gradients are for atoms at rest. Vzz is the tensor's principal value of largest size. A coupling is the size of eQVzz/h, for the isotope's tabulated quadrupole moment Q (Stone, IAEA, INDC(NDS)-0833, 2021, and for Bi arXiv:2503.19488). A site's number counts its element's sites in the structure's order. The gradients are calculated with harder PAW data than usual, which can change the gradients at elements other than Bi by about a tenth.", "Spin–orbit coupling is left out, which can move the gradients at and beside Bi. In our tests it moved some heavy elements' by next to nothing, and Bi's in Bi₂Se₃ by over half.", "The gradients are those of the magnetic state, whose order, uneven filling of the orbitals or slight distortion can give a site a gradient or an asymmetry that the structure's symmetry forbids. Where it makes a site's atoms differ, the largest is given. An NQR line leaves out the hyperfine field of that order, which would split it.", "The remaining notes are on the crystal's structure and ground state.", "In our tests on oxides, the gap in r²SCAN with a U missed measured ones by 0.5 eV on average, and was about as often too wide as too narrow.", "r²SCAN+U can choose the wrong magnetic order, or give one to a crystal that really has none."], "caution": "Some of these results are doubtful; see the notes after them.", "values": {"sites": {"Bi": {"Vzz_1e21_V_per_m2": -12.3, "asymmetry": 0.43, "Vzz_axis": "along c", "isotope": "209Bi", "quadrupole_coupling_size_MHz": 125, "highest_NQR_line_MHz": 20.6}, "Cr": {"Vzz_1e21_V_per_m2": 0.95, "asymmetry": 0.73, "isotope": "53Cr", "quadrupole_coupling_size_MHz": 3.44, "highest_NQR_line_MHz": 1.87}, "Ti": {"Vzz_1e21_V_per_m2": -2.49, "asymmetry": 0.65, "isotope": "49Ti", "quadrupole_coupling_size_MHz": 14.9, "highest_NQR_line_MHz": 3.05}, "O1": {"Vzz_1e21_V_per_m2": 8.18, "asymmetry": 0.79, "isotope": "17O", "quadrupole_coupling_size_MHz": 5.06, "highest_NQR_line_MHz": 1.39}, "O2": {"Vzz_1e21_V_per_m2": -8.92, "asymmetry": 0.99, "isotope": "17O", "quadrupole_coupling_size_MHz": 5.52, "highest_NQR_line_MHz": 1.46}, "O3": {"Vzz_1e21_V_per_m2": -9.73, "asymmetry": 0.88, "isotope": "17O", "quadrupole_coupling_size_MHz": 6.02, "highest_NQR_line_MHz": 1.62}}}, "structure": {"cell": {"a": 4.688, "c": 9.299}, "sites": [["Bi", "2a", 0, 0, 0], ["Cr", "2a", 0, 0, 0.3331], ["Ti", "2a", 0, 0, 0.6646], ["O", "4c", 0.1829, 0.1829, 0.5024], ["O", "4c", 0.1995, 0.1995, 0.8241], ["O", "4c", 0.2002, 0.2002, 0.1754]], "relaxed_in": "r²SCAN+U (U = 1 eV on Cr and 1.4 eV on Ti)", "starting_structure": "a calculated one from the Alexandria database"}, "ground_state": {"method": "r²SCAN+U", "program": "dft", "energy_above_hull_meV_per_atom": 96, "magnetic_order": "antiferromagnetic"}, "notes_on_the_results": {"notes": ["By Löwdin's projections, Bi's p orbital along the axis of Vzz holds 0.55 electrons, and the two across it 0.55 each on average. These counts move charge from anions to cations, so they compare only between sites with like neighbours, and to about 0.03 electron. In our tests an imbalance of under 0.2 electron followed the gradient poorly.", "Where the asymmetry is near 1, Vzz's sign and axis say little."]}, "run_times": {"this_property": ["r²SCAN+U single point with electric field gradients (18 atoms, 192 k-points, spin-polarised, 800 eV cutoff): 72 s on 16 vCPUs (AMD EPYC).", "r²SCAN+U single point (18 atoms, 192 k-points, spin-polarised): 46 s on 16 vCPUs (AMD EPYC).", "Together these used 31 vCPU-minutes."]}}